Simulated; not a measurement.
{"formula": "Nb2O2(SO4)3", "space_group": "Pna2_1", "property": "point defect", "of": {"defect": "interstitial Cu"}, "method": {"name": "HSE06 supercell at one k-point, with the atoms held where r²SCAN left them after a search in PBEsol, and corrected for its size", "program": "VASP 6.6.1, with our DFT code for the band gap and the permittivities, and pydefect 0.10.1 for the correction", "known_error": "Twelve levels of V to Ni in five semiconductors, none an oxide or halide, lay 0.2 eV too near the valence band on average and up to 0.75."}, "notes": ["Charges from +3 to −1 were calculated, in a supercell of 76 atoms whose images lie 8.7 Å apart. There, at one mean-value k-point, away from Γ, VASP relaxed twelve defect structures with PBEsol, and then, with r²SCAN, the best at each charge that the defect held. A relaxation stops, often at its first step in the second functional, once it is predicted to gain under 4 meV more in the first or 8 meV in the second, and that gain is counted. One that runs out of steps may have up to 50 meV left. The size correction (after Kumagai and Oba) uses a static permittivity of 5.2 to 10.8 by axis.", "VASP then ran HSE06 on five of the defect's structures and on the perfect cell, with the atoms held. Those are the states that were stable in r²SCAN or might become so, with any other spin that lay lowest in PBEsol but that neither of the two could hold, and the hybrid hasn't tested any other charge. The valence-band top is the perfect cell's highest level, moved by r²SCAN's step from its k-point to the true top, and the gap of 4.7 eV is HSE06's by our DFT code.", "Only its likeliest places were calculated, so a lower one may have been missed.", "The remaining notes are on the crystal's structure and ground state.", "In a wide-gap oxide of Ti, V, Nb, Ta, Mo or W, the gap in r²SCAN is typically 0 to 15% below the measured edge of absorption, by our tests."], "caution": "Some of these results are doubtful; see the notes after them.", "values": {"stable_charges": null, "transition_levels": null}, "structure": {"cell": {"a": 9.964, "b": 11.889, "c": 8.686}, "sites": [["Nb", "4a", 0.0646, 0.1242, 0], ["Nb", "4a", 0.1193, 0.6205, 0.0459], ["S", "4a", 0.0542, 0.1392, 0.4323], ["S", "4a", 0.1675, 0.496, 0.6546], ["S", "4a", 0.2413, 0.3562, 0.1101], ["O", "4a", 0.0074, 0.0389, 0.5185], ["O", "4a", 0.0386, 0.7667, 0.9661], ["O", "4a", 0.0533, 0.4615, 0.5463], ["O", "4a", 0.0581, 0.1161, 0.2694], ["O", "4a", 0.0691, 0.1312, 0.8069], ["O", "4a", 0.1141, 0.5739, 0.7689], ["O", "4a", 0.1234, 0.6497, 0.2348], ["O", "4a", 0.1282, 0.8218, 0.5386], ["O", "4a", 0.137, 0.281, 0.0421], ["O", "4a", 0.1869, 0.1733, 0.4917], ["O", "4a", 0.2121, 0.4693, 0.0445], ["O", "4a", 0.2368, 0.3996, 0.7109], ["O", "4a", 0.2425, 0.3546, 0.2736], ["O", "4a", 0.2459, 0.0627, 0.0427]], "relaxed_in": "r²SCAN", "starting_structure": "a measured one from the Crystallography Open Database"}, "ground_state": {"method": "r²SCAN", "program": "our DFT code", "energy_above_hull_meV_per_atom": 0, "magnetic_order": "none"}, "notes_on_the_results": {"notes": ["Its levels in HSE06 aren't settled, since not every run finished soundly.", "Counting from the valence-band top, the study from r²SCAN's energies, in the same gap, has (+3/+2) at 0.30 eV; (+2/+1) at 2.36 eV; (+1/0) at 3.88 eV. Not all of that study's levels are settled.", "These further numbers aren't settled. By HSE06's own states, at +3, +2, +1 and 0, (+2/+1) lies 2.25 eV below the conduction-band bottom, and (+1/0) lies 0.80 eV below the conduction-band bottom."]}, "run_times": {"this_property": ["Our DFT code, r²SCAN single point (76 atoms, 12 k-points): 90 s on 4 vCPUs (Intel Xeon Platinum 8124M).", "Our DFT code, HSE06 single point with band energies (76 atoms, 4 k-points, bands at 3 k-points): 6.2 min on 32 vCPUs (Intel Xeon).", "Our DFT code, r²SCAN single point with band energies (76 atoms, 24 k-points, bands at 4 k-points): 94 s on 4 vCPUs (Intel Xeon 6975P-C).", "Our DFT code, r²SCAN DFPT Γ-point phonons, permittivity and Born charges with their ground state (76 atoms, 12 k-points, further k-points of its own for the field's response): 11 min on 16 vCPUs (Intel Xeon 6975P-C).", "pydefect, finite-size charge corrections, 17 runs: 2 to 3 s each on 4 vCPUs, summing to 43 s.", "Its runs, timed or not, include those on the perfect crystal, and the semilocal search for the defect's structures."]}}